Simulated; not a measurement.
{"subject": "Diffusion of one Ru adatom at an A step (with a square microfacet), with Zn in every third site of its edge, of Ru(0001)", "series": ["Ru adatoms at an A step (with a square microfacet) of Ru(0001), with a solute in its edge, in which the solute changes"], "substrate": "The cell has Ru₁₀₇Zn and one adatom, in 8.07 × 19.12 Å at 90°, and is 24.5 Å high. It was cut from the hcp crystal (a = 2.691 Å in PBEsol, and r²SCAN+rVV10's c/a of 1.577), with close-packed rows along x, and its lowest 54 atoms are held. The slab is the vicinal (1 0 -1 8) face, whose straight steps have no kinks and lie only four or five rows apart. The added element's arrangement is a chosen model, and wasn't compared with others, such as mixed, clustered or misfitted ones. The clean slab was relaxed in each semilocal method, also from one random shake, which found nothing lower by over 0.02 eV. No other reconstruction was tried, whatever the real face does.", "method": {"PBEsol": "Plane-wave PAW in the DFT code, with a cutoff of 420 eV (the middle of a smooth one), 4 × 2 k-points shifted off Γ, Gaussian smearing of 0.15 eV extrapolated to zero, and a dipole correction. Spin is collinear, with a free moment. Each site and saddle is converged to 0.03 eV/Å on DFT's own forces, and each saddle's DFT curvature along its path is negative or nearly zero, unless a doubt says otherwise. Forces had an SCF tolerance of 1e-6 eV an atom, which is looser than the default. Each energy had the default, and the program's search for lower electronic states. In a magnetic slab that search keeps the order of the slab's moments.", "r²SCAN+rVV10": "Converged in the same way at its own lattice constant (+0.2%), with a cutoff of 450 eV. PBEsol's points didn't give its barriers, so it had a search of its own, from those paths.", "RPBE": "Converged in the same way at its own lattice constant (+1.6%), with a cutoff of 420 eV. Its points began at PBEsol's, and it had no search of its own for other sites or paths.", "search": "The learned potential PET-MAD-S v1.6.0 and then PET-OMAD-S v1.0.0, corrected to this case's 71 PBEsol points, proposed the structures. From 31 unlike places it found 13 sites and traced 13 paths between sites, and 6 exchanges with one surface atom, of which DFT followed the lowest if it came within about 0.6 eV of the hops. Every energy here is DFT's, but which sites a saddle joins, and the stability of each point in other directions, rest on that corrected potential.", "left_out": "The energies have no zero-point or thermal part, and no spin–orbit coupling. The cell is neutral, and the surface has no defects but those named."}, "known_errors": ["Against 5 measured barriers along steps, r²SCAN+rVV10's median error is 35% (0.27 eV), and against 10 measured Ehrlich–Schwoebel barriers it is 0.15 eV (120% of their mean size), with 0.68 eV the worst. PBEsol's are 39% and 136%, and RPBE's 30% and 98%. Always guessing the median measured value would err by 18% and 0.05 eV (44%), so both miss our marks. It was noticed afterwards that one measured descent probably counts from a trap at the step's brink. Counted so, r²SCAN+rVV10's median error falls to 0.10 eV (85%), which still misses. Real steps have kinks, at which descent can be easier. On flat faces, mostly of metals, r²SCAN+rVV10's barriers have a median error of 26% against 87 measurements, which misses our mark of 20%.", "Against 26 measured adsorption energies of metal atoms, nearly all on metals, r²SCAN+rVV10's median error is 26% (0.53 eV; always guessing the measured median gives 15%), and it binds too strongly in 21. That misses our mark of 10%.", "A harder search from other starts, begun on another potential, was made for 7 random cases of this sort (1 slower one had not ended, and may do worse). It changed none of 27 barriers by over 0.03 eV, and 1 more had a value in only one of the searches. Rearranged structures are only met by chance, and it met one over 0.1 eV below the usual search's lowest in none of those cases.", "In 4 random cases at steps, one more layer with a finer k-mesh and more vacuum changed barriers by a mean of 0.02 eV (4% of their mean size) and at most 0.05 eV, and adsorption energies by a mean of 0.01 eV (1% or less of their mean size) and at most 0.01 eV. It changed one case's Ehrlich–Schwoebel barriers by more, from +0.09 to -0.06 eV by a hop, and from -0.07 to -0.16 by exchange. Wider terraces weren't tried. "], "meanings": "An adsorption energy is from the clean slab and the free atom, and is negative where the atom binds. The terrace's hop runs along the step, between the first and second rows behind the edge's own. A barrier for descending counts from the lowest site at the brink, or from the terrace's if the brink has none. An Ehrlich–Schwoebel barrier is the descent's saddle less that of the terrace's hop. In an exchange the adatom takes the place of an atom of the edge, and pushes it out to the step's foot. Exchange on the terrace and along the foot isn't covered, though on some (100) faces it is the terrace's easier move.", "doubts": ["Some of these results are doubtful; see the notes after them."], "energies_eV": {"barrier for hopping along the step's foot": {"PBEsol": 1.744, "r²SCAN+rVV10": 1.372, "RPBE": 1.476}, "barrier for descending by a hop": {"PBEsol": 1.069, "r²SCAN+rVV10": 0.863, "RPBE": 0.935}, "barrier for descending by exchange": {"PBEsol": 0.534, "r²SCAN+rVV10": 0.443, "RPBE": 0.493}, "energy at the step's foot, from the terrace": {"PBEsol": -1.185, "r²SCAN+rVV10": -1.147, "RPBE": -0.954}, "adsorption energy at the step's foot": {"PBEsol": -7.402, "r²SCAN+rVV10": -6.34, "RPBE": -5.713}, "adsorption energy in the rearranged structure": {"PBEsol": -7.682}}, "agreement_between_methods": ["The barrier for hopping along the step's foot spans 0.372 eV among these 3 methods, or 24% of their mean size.", "The adsorption energy at the step's foot spans 1.689 eV among these 3 methods, or 26% of their mean size.", "Of descent by a hop and descent by exchange, descent by exchange is lower in PBEsol, r²SCAN+rVV10 and RPBE."], "rates_per_second": {"about": "At 25, 100, 250 and 400 °C, for crossing one copy of that saddle from the site that its barrier counts from, by transition-state theory with no tunnelling or recrossing. Every method takes PBEsol's prefactors, which treat the adatom alone, on a held slab, as a quantum harmonic oscillator. The prefactors haven't been checked against measurements, and an error of 0.1 eV in a barrier changes a rate 49-fold at 25 °C and 5.6-fold at 400 °C.", "hopping on the terrace": {"prefactor": "3.4e12, 3.4e12, 3.4e12, 3.3e12 (from vibrations of 3.6, 3.7 and 6.7 THz at the site, and 4.2 and 6.2 THz across the saddle)", "PBEsol": "1.4e-2, 1.1e1, 2.1e4, 1.4e6", "r²SCAN+rVV10": "1.0e2, 1.3e4, 3.3e6, 7.2e7", "RPBE": "9.8e-2, 5.1e1, 6.4e4, 3.4e6", "fastest_over_slowest": "7.1e3, 1.2e3, 1.6e2, 51"}, "hopping along the step's foot": {"prefactor": "1.0e13, 1.0e13, 9.9e12, 9.9e12 (from vibrations of 4.0, 4.0 and 6.2 THz at the site, and 2.1 and 4.8 THz across the saddle)", "PBEsol": "3.4e-17, 2.8e-11, 1.6e-4, 8.6e-1", "r²SCAN+rVV10": "6.6e-11, 3.0e-6, 6.0e-1, 5.3e2", "RPBE": "1.1e-12, 1.2e-7, 6.0e-2, 8.8e1", "fastest_over_slowest": "1.9e6, 1.1e5, 3.8e3, 6.1e2"}, "descending by a hop": {"prefactor": "2.5e12, 2.5e12, 2.5e12, 2.5e12 (from vibrations of 3.3, 3.4 and 6.7 THz at the site, and 4.7 and 6.4 THz across the saddle)", "PBEsol": "2.2e-6, 9.2e-3, 1.3e2, 2.5e4", "r²SCAN+rVV10": "6.5e-3, 5.6e0, 1.2e4, 8.7e5", "RPBE": "4.0e-4, 5.9e-1, 2.5e3, 2.5e5", "fastest_over_slowest": "3.0e3, 6.1e2, 96, 35"}, "descending by exchange": {"prefactor": "3.4e12, 3.4e12, 3.4e12, 3.3e12 (assumed to be that for hopping on the terrace, so these rates may be tenfold off or more)", "PBEsol": "3.2e3, 2.1e5, 2.4e7, 3.4e8", "r²SCAN+rVV10": "1.1e5, 3.5e6, 1.8e8, 1.6e9", "RPBE": "1.6e4, 7.4e5, 6.0e7, 6.8e8", "fastest_over_slowest": "35, 17, 7.5, 4.8"}}, "sites_and_saddles_in_PBEsol": {"terrace site": {"nearest_neighbours_A": "3 Ru at 2.35", "distance_beyond_the_edge's_row_A": -3.02, "height_over_the_edge's_row_A": 1.75, "most_displaced_atom_of_the_slab": "Ru, by 0.15 Å", "adatom's_Bader_charge_e": -0.06, "adatom's_Hirshfeld_moment_muB": 0.0, "change_in_the_work_function_eV": -0.28, "atoms_around_the_adatom_A": "Ru 0.00 0.00 0.00; Ru 0.00 -1.28 -1.97; Ru -1.46 1.20 -1.41; Ru 1.46 1.20 -1.41; Zn 0.00 3.40 -0.88; Ru -2.70 -1.11 -1.99; Ru 2.70 -1.11 -1.99; Ru 0.00 0.86 -3.66"}, "saddle on the terrace": {"nearest_neighbours_A": "1 Ru at 2.28, 1 Ru at 2.30, 1 Ru at 2.63", "distance_beyond_the_edge's_row_A": -3.47, "height_over_the_edge's_row_A": 1.74, "most_displaced_atom_of_the_slab": "Ru, by 0.31 Å", "adatom's_Bader_charge_e": -0.06, "adatom's_Hirshfeld_moment_muB": 0.0, "change_in_the_work_function_eV": -0.24, "adatom's_rough_share_of_the_motion_along_the_path": 0.89, "atoms_around_the_adatom_A": "Ru 0.00 0.00 0.00; Ru 0.55 1.79 -1.29; Ru -1.01 -0.85 -1.88; Ru 1.77 -0.75 -1.80; Ru -2.27 1.61 -1.35; Ru 3.15 1.61 -1.37; Ru 0.40 -2.98 -2.40; Ru -0.91 1.28 -3.53; Ru -0.92 3.81 -0.93; Ru 1.76 1.30 -3.56; Ru 0.40 -0.98 -4.04; Ru -3.66 -0.66 -1.90"}, "site at the brink": {"energy_over_the_terrace_site_eV": 0.324, "nearest_neighbours_A": "2 Ru at 2.35, 1 Ru at 2.38", "distance_beyond_the_edge's_row_A": -0.65, "height_over_the_edge's_row_A": 1.74, "most_displaced_atom_of_the_slab": "Ru, by 0.17 Å", "adatom's_Bader_charge_e": -0.08, "adatom's_Hirshfeld_moment_muB": 0.0, "change_in_the_work_function_eV": -0.23, "atoms_around_the_adatom_A": "Ru 0.00 0.00 0.00; Ru 1.40 1.11 -1.53; Ru -1.40 1.11 -1.53; Ru 0.00 -1.30 -2.00; Ru 2.67 -1.17 -1.99; Ru -2.68 -1.17 -1.99; Ru 0.00 0.81 -3.65"}, "saddle of the descent by a hop": {"energy_over_the_terrace_site_eV": 1.393, "nearest_neighbours_A": "2 Ru at 2.24", "distance_beyond_the_edge's_row_A": 0.81, "height_over_the_edge's_row_A": 1.44, "most_displaced_atom_of_the_slab": "Ru, by 0.21 Å", "adatom's_Bader_charge_e": 0.0, "adatom's_Hirshfeld_moment_muB": 0.0, "change_in_the_work_function_eV": -0.22, "adatom's_rough_share_of_the_motion_along_the_path": 0.91, "atoms_around_the_adatom_A": "Ru 0.00 0.00 0.00; Ru -1.52 -0.47 -1.56; Ru 1.52 -0.47 -1.56; Ru 0.00 -2.58 -1.99; Ru 0.00 -0.65 -3.65; Ru -1.36 1.63 -3.15; Ru 1.36 1.63 -3.15"}, "saddle of the descent by exchange": {"energy_over_the_terrace_site_eV": 0.858, "nearest_neighbours_A": "1 Ru at 2.28, 1 Ru at 2.36, 1 Ru at 2.51", "distance_beyond_the_edge's_row_A": -1.0, "height_over_the_edge's_row_A": 1.59, "most_displaced_atom_of_the_slab": "Ru, by 0.49 Å", "adatom's_Bader_charge_e": -0.11, "adatom's_Hirshfeld_moment_muB": 0.0, "change_in_the_work_function_eV": -0.17, "adatom's_rough_share_of_the_motion_along_the_path": 0.6, "atoms_around_the_adatom_A": "Ru 0.00 0.00 0.00; Ru 0.29 1.79 -1.38; Ru -1.22 -0.98 -1.77; Ru 1.54 -1.00 -1.72; Ru -2.40 1.31 -1.29; Zn 2.92 1.30 -1.15; Ru -1.14 1.10 -3.41; Ru 0.20 -3.16 -2.29; Ru 1.57 1.11 -3.46; Ru 0.19 -1.16 -3.95"}, "site at the step's foot": {"energy_over_the_terrace_site_eV": -1.185, "nearest_neighbours_A": "2 Ru at 2.45, 2 Ru at 2.56, 1 Ru at 2.60", "distance_beyond_the_edge's_row_A": 2.28, "height_over_the_edge's_row_A": -0.06, "most_displaced_atom_of_the_slab": "Ru, by 0.07 Å", "adatom's_Bader_charge_e": -0.04, "adatom's_Hirshfeld_moment_muB": 0.0, "change_in_the_work_function_eV": -0.07, "atoms_around_the_adatom_A": "Ru 0.00 0.00 0.00; Ru 1.40 -0.16 -2.00; Ru -1.40 -0.16 -2.00; Ru -1.28 -2.18 -0.43; Ru 1.28 -2.18 -0.43; Ru 0.00 2.11 -1.52; Ru 0.00 -2.45 -2.56; Ru -2.70 2.12 -1.56; Ru 2.70 2.12 -1.56; Ru 0.00 1.07 -3.93"}, "saddle along the step's foot": {"energy_over_the_terrace_site_eV": 0.559, "nearest_neighbours_A": "1 Ru at 2.28, 2 Ru at 2.62", "distance_beyond_the_edge's_row_A": 2.79, "height_over_the_edge's_row_A": -0.11, "most_displaced_atom_of_the_slab": "Zn, by 0.11 Å", "adatom's_Bader_charge_e": -0.04, "adatom's_Hirshfeld_moment_muB": 1.09, "cell's_moment_muB": 1.33, "change_in_the_work_function_eV": -0.11, "adatom's_rough_share_of_the_motion_along_the_path": 0.89, "atoms_around_the_adatom_A": "Ru 0.00 0.00 0.00; Ru 0.00 -0.70 -2.17; Ru -1.35 1.61 -1.56; Ru 1.35 1.61 -1.56; Zn 0.00 -2.69 -0.28; Ru -2.69 -0.64 -2.06; Ru 2.69 -0.64 -2.06; Ru -2.73 -2.75 -0.49; Ru 2.73 -2.75 -0.49; Ru 0.00 3.91 -1.12; Ru -1.33 -2.93 -2.63; Ru 1.33 -2.93 -2.63"}, "rearranged structure": {"energy_over_the_terrace_site_eV": -1.464, "nearest_neighbours_A": "1 Ru at 2.53, 1 Ru at 2.54, 2 Ru at 2.58, 1 Zn at 2.65, 1 Ru at 2.68, 2 Ru at 2.69", "distance_beyond_the_edge's_row_A": -0.01, "height_over_the_edge's_row_A": 0.04, "most_displaced_atom_of_the_slab": "Zn, by 2.62 Å, with its neighbours 2 Ru at 2.57, 2 Ru at 2.65, 1 Ru at 2.71 Å", "adatom's_Bader_charge_e": -0.11, "adatom's_Hirshfeld_moment_muB": 0.0, "change_in_the_work_function_eV": -0.04, "atoms_around_the_adatom_A": "Ru 0.00 0.00 0.00; Ru 1.34 -0.19 -2.13; Ru -1.35 -0.18 -2.14; Ru 1.34 -2.14 -0.49; Ru -1.36 -2.14 -0.49; Zn 1.34 2.23 0.52; Ru -0.04 2.12 -1.64; Ru 2.69 0.00 0.00; Ru -2.69 0.01 -0.02; Ru 0.00 -2.46 -2.67; Ru -2.69 2.12 -1.63; Ru 2.72 2.12 -1.64; Ru 0.00 1.05 -4.04"}}, "clean_surface": {"work_function_eV": {"PBEsol": 4.84, "r²SCAN+rVV10": 4.82, "RPBE": 4.54}, "largest_Hirshfeld_moment_of_an_atom_muB": {"PBEsol": 0.0, "r²SCAN+rVV10": 1.02, "RPBE": 0.0}}, "free_atom": {"moment_muB": {"PBEsol": 4.0, "r²SCAN+rVV10": 4.0, "RPBE": 4.0}}, "notes_on_the_results": {"doubts": ["The search met a structure in which the atom has gone beneath the surface, or displaced or reacted with its atoms, and which is 0.28 eV lower in PBEsol and 0.21 eV lower in r²SCAN+rVV10. So any barriers are those of a metastable adatom, and the barrier to that structure, which wasn't calculated, may be lower.", "The separate search in r²SCAN+rVV10 gave a lower barrier for hopping on the terrace. Its saddle isn't quite PBEsol's, so the difference may be a missed path's, and not the functional's.", "The separate search in r²SCAN+rVV10 gave a lower barrier for descending by a hop. Its saddle isn't quite PBEsol's, so the difference may be a missed path's, and not the functional's.", "The clean slab is magnetic in r²SCAN+rVV10 (up to 1.02 μB on an atom), but not in PBEsol and RPBE. That magnetism may be an error of the functional, which its values then carry."]}, "run_times": ["r²SCAN+rVV10 relaxation of a bulk metal in the DFT code (2 atoms): 12 s on 8 vCPUs (AMD EPYC).", "r²SCAN+rVV10 relaxation of a clean slab (108 atoms): 5,786 s on 16 vCPUs (AMD EPYC).", "PBEsol relaxation of a bulk metal in the DFT code (2 atoms): 8 s on 8 vCPUs (AMD EPYC).", "PBEsol relaxation of a clean slab, 2 runs (108 atoms): 359 to 912 s each on 16 vCPUs (AMD EPYC).", "search for sites and paths on the learned potential PET-MAD-S v1.6.0 (109 atoms): 742 s on 8 vCPUs (Intel Xeon).", "PBEsol single points that steer the search in the DFT code, 14 runs (109 atoms): 296 to 1,666 s each on 16 vCPUs (AMD EPYC, Intel Xeon).", "search for sites and paths on the learned potential PET-OMAD-S v1.0.0, corrected to the DFT points so far, 7 runs (109 atoms): 298 to 901 s each on 8 vCPUs (AMD EPYC, Intel Xeon).", "PBEsol points that settle a minimum, and its search for lower states, in the DFT code, 4 runs (109 atoms): 670 to 1,167 s each on 16 vCPUs (AMD EPYC, Intel Xeon).", "PBEsol points that settle a saddle, and its search for lower states, in the DFT code, 6 runs (109 atoms): 1,229 to 2,973 s each on 16 vCPUs (AMD EPYC, Intel Xeon).", "PBEsol single point of a clean slab, with the search for lower states, in the DFT code (108 atoms): 761 s on 16 vCPUs (AMD EPYC).", "PBEsol states of a free atom in the DFT code (1 atoms): 14 s on 8 vCPUs (AMD EPYC).", "PBEsol single points for the adatom's vibrations in the DFT code, 6 runs (109 atoms): 308 to 1,115 s each on 16 vCPUs (AMD EPYC, Intel Xeon).", "r²SCAN+rVV10 single point of a clean slab, with the search for lower states, in the DFT code (108 atoms): 6,231 s on 16 vCPUs (AMD EPYC).", "r²SCAN+rVV10 states of a free atom in the DFT code (1 atoms): 40 s on 8 vCPUs (AMD EPYC).", "r²SCAN+rVV10 points that settle a minimum, and its search for lower states, in the DFT code, 3 runs (109 atoms): 2,132 to 5,688 s each on 32 vCPUs (AMD EPYC).", "r²SCAN+rVV10 points that settle a saddle, and its search for lower states, in the DFT code, 6 runs (109 atoms): 4,080 to 5,645 s each on 32 vCPUs (AMD EPYC, Intel Xeon).", "RPBE relaxation of a bulk metal in the DFT code (2 atoms): 8 s on 8 vCPUs (AMD EPYC).", "RPBE relaxation of a clean slab, 2 runs (108 atoms): 545 to 676 s each on 16 vCPUs (AMD EPYC, Intel Xeon).", "RPBE single point of a clean slab, with the search for lower states, in the DFT code (108 atoms): 608 s on 16 vCPUs (AMD EPYC).", "RPBE states of a free atom in the DFT code (1 atoms): 16 s on 8 vCPUs (AMD EPYC).", "RPBE points that settle a minimum, and its search for lower states, in the DFT code, 3 runs (109 atoms): 597 to 1,716 s each on 16 vCPUs (AMD EPYC, Intel Xeon).", "RPBE points that settle a saddle, and its search for lower states, in the DFT code, 6 runs (109 atoms): 808 to 5,272 s each on 16 vCPUs (AMD EPYC, Intel Xeon).", "PBEsol points that settle a saddle, and its search for lower states, in the DFT code (109 atoms): 60 s on one H100.", "r²SCAN+rVV10 points that settle a saddle, and its search for lower states, in the DFT code, 4 runs (109 atoms): 268 to 362 s each on one H100.", "search for sites and paths on the learned potential PET-OMat-S v1.0.0, corrected to the DFT points so far (109 atoms): 706 s on 8 vCPUs (AMD EPYC).", "r²SCAN+rVV10 single points that steer the search in the DFT code, 10 runs (109 atoms): 60 to 136 s each on one H100.", "search for sites and paths on the learned potential PET-OMat-S v1.0.0, corrected to the DFT points so far, 3 runs (109 atoms): 285 to 366 s each on 16 vCPUs (AMD EPYC, Intel Xeon).", "r²SCAN+rVV10 points that settle a minimum, and its search for lower states, in the DFT code (109 atoms): 191 s on one H100.", "RPBE points that settle a saddle, and its search for lower states, in the DFT code (109 atoms): 77 s on one H100."]}